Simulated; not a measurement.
{"formula": "Mg6IrBi2", "space_group": "P-62m", "property": "optical response and colour of a metal", "method": {"name": "r²SCAN", "program": "dft", "known_error": "In our tests on 21 metals, its reflectance near 633 nm missed the measured one by 4 percentage points in the median, but by 19 to 28 in copper, TiN and AuAl₂, and in an earlier test by 38 in VN."}, "notes": ["The spectrum is that of independent particles, without local fields or spin–orbit coupling. The free electrons' damping isn't calculated, but taken as 0.1 eV. The transitions between bands are smeared by 0.1 eV, and their lifetimes, which would smooth peaks and dips, are left out.", "A reflectance is a flat surface's at normal incidence, and the colour is that of its mirror reflection in daylight. They and ε are means over polarisations. The film is free-standing and has that mean ε, and the sunlight is AM1.5G. The sphere is far smaller than the wavelength, and a value for a range is a mean over photon energy. The dip is the lowest clear local minimum from 390 to 750 nm, and its place is only rough.", "The lowest plasmon is taken as the first energy at which ε₁ rises through zero with an ε₂ under 2, or under 5 if that zero is sharp. The strongest peak of energy loss can lie far higher. Over 8 eV ε₁ often grazes zero, so the plasmon can be many eV wide, and another zero could have counted. Its energy hasn't been tested against measurement."], "values": {"unscreened_plasma_energy_of_free_electrons_eV": 4.33, "least_unscreened_plasma_energy_over_polarisations_eV": 4.02, "polarisation_of_plasmon_and_onset": "along c", "lowest_plasmon_eV": 13.93, "interband_onset_eV": null, "reflectance_percent": {"450 nm": 47, "550 nm": 51, "633 nm": 49, "650 nm": 49}, "permittivity_at_633_nm": {"ε1": 4.2, "ε2": 19}, "dip_in_reflectance": {"wavelength_nm": 420, "reflectance_percent": 45}, "interband_ε2": {"0.5 eV": 35, "0.75 eV": 24, "1 eV": 12, "1.25 eV": 11, "1.5 eV": 13, "2 eV": 19, "3 eV": 12, "5 eV": 6.5}, "colour_CIELAB": {"L*": 76, "a*": 0, "b*": 4, "C*": 4}, "sunlight_absorbed_by_an_opaque_piece_percent": 46, "daylight_through_a_10_nm_film_percent": 27, "width_of_hyperbolic_range_eV": 0.0, "absorption_of_a_small_sphere_in_water_um2_per_um3": {"400 to 700 nm": 16, "700 to 1350 nm": 8.7}, "mean_interband_ε2_from_800_to_2500_nm": 17}, "structure": {"cell": {"a": 7.568, "c": 4.146}, "sites": [["Mg", "3f", 0.3566, 0, 0], ["Mg", "3g", 0.7712, 0, 0.5], ["Ir", "1a", 0, 0, 0], ["Bi", "2d", "1/3", "2/3", 0.5]], "relaxed_in": "r²SCAN", "starting_structure": "a calculated one from the Alexandria database"}, "ground_state": {"method": "r²SCAN", "program": "dft", "energy_above_hull_meV_per_atom": 44, "magnetic_order": "none"}, "notes_on_the_results": {"notes": ["The free electrons' plasma energy is 4.33 eV (4.0 across c and 4.9 along c). The plasmon is given for light polarised along c, where the crystal conducts best. That polarisation's ε₁ first rises through zero at 1.46 eV, but with an ε₂ of 7.7 that is too damped to count as a plasmon. The lowest zero that is sharp, or has little loss, is the plasmon at 13.93 eV.", "Up to 8 eV, the mean ε₂ of the transitions between bands has a local peak of 19 at 2.0 eV. For light polarised along c, the ε₂ of the transitions between bands is already over 1 at 0.3 eV, the lowest energy that is looked at, so no onset is given. A clear window, in which it stays under 1 just above the plasmon, is looked for only where the plasmon lies under 5 eV.", "Between 0.5 and 5 eV, a small sphere of it in water absorbs with its most prominent peak at 1.30 eV, where its cross-section for each volume is 11 μm² per μm³ and ε is −3.9 + 8.1i for the polarisation that absorbs most. By 5 eV that cross-section has risen further, to 77. The sphere's plasmon needs ε₁ near −3.5 and a small ε₂.", "From 2.23 eV to 2.71 eV, ε₁ is negative for one polarisation and positive for another, and that is the widest of several such stretches. But to count as hyperbolic it has to be larger in size than ε₂ in both, and no such range is 0.05 eV wide. Within that stretch it comes nearest at 2.29 eV, where ε is −1.3 + 16i across c and 1.1 + 13i along c."]}, "run_times": {"this_property": ["r²SCAN single point with independent-particle optics (9 atoms, 396 k-points, 118 bands, k·p interpolation between the k-points): 82 s on 4 vCPUs (AMD EPYC)."]}}